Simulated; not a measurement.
{"formula": "Zr3Fe7Co2", "space_group": "R-3m", "property": "Bader charges", "method": {"name": "r²SCAN, with Bader's analysis of the density", "program": "our DFT code", "known_error": "In our tests on over 100 crystals, our DFT code's and VASP's mean charges of an element differed by 0.01 e in the median, and by about 0.3 e at most, in perchlorates, where our DFT code's match a calculation with all the electrons."}, "notes": ["Sites are numbered by element in the order of the structure's list, and are given only where an element's atoms differ by 0.05 e or more.", "A Bader charge is not an oxidation state: in a salt it's usually smaller, and in an alloy it also counts how the atoms share the space.", "Our own script averages the atoms' charges, and gives any maximum of the density on a bond between two like atoms of a non-metal or metalloid to those atoms.", "Electrons between the atoms, as in an electride, count as an atom's unless the density has a maximum there.", "The remaining notes are on the crystal's structure and ground state.", "r²SCAN puts the magnetic metals Cr, Fe and Co too low in energy beside many of their compounds, so one that has been made can seem unstable, most of all where that element is among its competing phases.", "r²SCAN can give a metal moments that are too large, or that the real one lacks, and can choose the wrong order."], "values": {"mean_charges_e": {"Zr": 1.45, "Fe": -0.45, "Co": -0.59}, "charges_of_unlike_sites_e": {"Zr1": 1.61, "Zr2": 1.37, "Fe1": -0.64, "Fe2": -0.42}, "mean_basin_volumes_Å3": {"Zr": 14.3, "Fe": 14.1, "Co": 14.0}}, "structure": {"cell": {"a": 4.941, "c": 24.063}, "sites": [["Zr", "3a", 0, 0, 0], ["Zr", "6c", 0, 0, 0.1419], ["Fe", "3b", 0, 0, 0.5], ["Fe", "18h", 0.1658, 0.8342, 0.2506], ["Co", "6c", 0, 0, 0.3329]], "relaxed_in": "r²SCAN", "starting_structure": "a calculated one from the Alexandria database"}, "ground_state": {"method": "r²SCAN", "program": "our DFT code", "energy_above_hull_meV_per_atom": 63, "magnetic_order": "ferrimagnetic"}, "run_times": {"this_property": ["Our DFT code, r²SCAN single point with Bader charges (12 atoms, 500 k-points, spin-polarised): 37 s on 16 vCPUs (AMD EPYC)."]}}